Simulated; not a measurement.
{"formula": "CuS2O6F2", "space_group": "P-1", "property": "lattice thermal conductivity", "of": {"temperature_K": 300}, "method": {"name": "the phonons' Boltzmann equation with three-phonon, four-phonon and isotope scattering but none by spins, and wave-like tunnelling between branches, on forces from r²SCAN+rVV10", "program": "The DFT code, phono3py 4.13 and FourPhonon 1.3, with our own scripts for the force constants", "known_error": "Our test against measurement left out runs that failed such a check."}, "notes": ["The crystal is taken as perfectly ordered, and any mixing of its elements on one kind of site, as in a solid solution, would usually lower the conductivity, and greatly if their masses differ widely.", "The forces are those of the antiferromagnetic state that was calculated, at 0 K. Heat that the spins carry is left out, and so is their scattering of phonons. That scattering would lower the lattice's part, above all where the spins are disordered. In our test at 300 K, MnF₂, MnO and MnTe, and NiO and Fe₂O₃ with a U, came out at 0.7 to 1.4 times their measured conductivities, but Cr₂O₃ at 3.4 times.", "An element's sites are numbered in the order in which the structure lists them.", "Wavevectors q are in the reciprocal axes of the conventional cell.", "The remaining notes are on the crystal's structure and ground state.", "Without a U, the gap in r²SCAN+rVV10 of a compound with moments on an open d shell can be several times too narrow.", "r²SCAN+rVV10 can choose the wrong magnetic order, or give one to a crystal that really has none."], "caution": "Some of these results are doubtful; see the notes after them.", "structure": {"cell": {"a": 4.749, "b": 4.929, "c": 6.752, "alpha": 92.41, "beta": 91.25, "gamma": 117.43}, "sites": [["Cu", "1a", 0, 0, 0], ["S", "2i", 0.34, 0.6754, 0.7682], ["O", "2i", 0.0607, 0.706, 0.8243], ["O", "2i", 0.3242, 0.3846, 0.8038], ["O", "2i", 0.3619, 0.0547, 0.1734], ["F", "2i", 0.3276, 0.6863, 0.5382]], "relaxed_in": "r²SCAN+rVV10", "starting_structure": "a calculated one from the Alexandria database"}, "values": {"conductivity_W_per_m_K": null}, "ground_state": {"method": "r²SCAN+rVV10", "program": "dft", "energy_above_hull_meV_per_atom": 0, "magnetic_order": "antiferromagnetic"}, "notes_on_the_results": {"notes": ["The conductivity isn't settled, since much of the heat would pass by tunnelling between modes, which this method overestimates in a crystal of weakly bound layers, chains or molecules.", "The solution itself came to 1.33 W/(m K), as a mean over directions. That and the figures below may be far off, and count as no values. The force constants were fitted to the forces in 70 randomly displaced supercells, with Born charges found by perturbation theory with PBEsol+U, on the crystal as relaxed in that, with a U of 7 eV on Cu.", "By direction, the solution came to 2.14 W/(m K) along a, 1.39 along b and 0.65 along c, and its principal values are 0.64, 1.22 and 2.14. The lowest lies 8° from c. The lowest isn't settled, since much of it is tunnelling between modes, which this method overestimates across weakly bound layers or chains.", "The heat capacity is 2.14 MJ/(m³ K). In displacements as large as classical thermal motion's, the cubic forces are 13% of the harmonic ones. The strongest bonds set that figure, which says little of a loosely held atom. Over all the modes, most of which carry little heat, the phonons' widths are on average 7.1% of their frequencies, and would be 2.7% without four-phonon scattering. Four-phonon collisions make 34% of the scattering of those that carry the heat.", "Half of the heat is carried by phonons below 49 cm⁻¹, and nine tenths below 271, in a spectrum that reaches 1361 and whose widest gap runs from 852 to 1058. Half is carried by free paths of over 6.8 nm, in modes that hold 1.3% of the heat capacity. Half is carried by phonons that are faster than 2.4 km/s, and half by those that live longer than 2.7 ps. These medians follow whichever modes still carry the heat, so more scattering can raise them.", "By frequency, in steps of 50 cm⁻¹ from zero, the shares of the heat are 51, 22, 5, 6, 3, 6 and 1%, with 5% above 350. By branch, counted from the lowest at each wavevector, the first 6 carry 18, 29, 24, 2, 2 and 1%, and the other 27 together 23%.", "These are the 8 modes with the largest shares of the heat on this mesh of 847 wavevectors, each with its number of equivalent wavevectors, its frequency, speed and lifetime, and their joint share: branch 3 at q = (1/11, 0, 0), ×2, 35 cm⁻¹, 4.9 km/s, 9.8 ps, 2.8%; branch 3 at q = (1/11, −1/11, 0), ×2, 35 cm⁻¹, 4.7 km/s, 8.8 ps, 2.4%; branch 3 at q = (0, 0, 1/7), ×2, 20 cm⁻¹, 3.3 km/s, 14 ps, 2.0%; branch 2 at q = (0, 1/11, 0), ×2, 19 cm⁻¹, 2.8 km/s, 20 ps, 1.9%; branch 3 at q = (0, 1/11, 0), ×2, 28 cm⁻¹, 3.9 km/s, 10 ps, 1.8%; branch 3 at q = (1/11, 0, −1/7), ×2, 38 cm⁻¹, 4.2 km/s, 7.9 ps, 1.6%; branch 2 at q = (0, 0, 1/7), ×2, 18 cm⁻¹, 3.0 km/s, 12 ps, 1.5%; branch 2 at q = (1/11, −1/11, 0), ×2, 21 cm⁻¹, 2.9 km/s, 14 ps, 1.4%. The modes nearest Γ also stand for the longer waves that the mesh misses, so their shares, and those of the lowest frequencies, depend on the mesh. The four-phonon rates are sampled at random, so the lifetime and share of a mode that is scattered mostly that way can be far off.", "It would be 63% higher without four-phonon scattering, the same with one isotope of each element, and 1% lower by relaxation times, which treat every collision as resisting the flow. Tunnelling between modes gives 21% of it, or 0.28 W/(m K), which is left out of the shares of the heat above. Our own correction for the longest sound waves, which phono3py's mesh samples poorly, gives 10% of the conductivity. In grains of 100 nm, whose walls scatter every phonon, it is 1.20 W/(m K), or 90% as much. That includes 0.29 W/(m K) of tunnelling, which was calculated again with the walls' scattering added to the modes' widths. Of the heat in those grains, tunnelling aside, half is carried below 55 cm⁻¹ and nine tenths below 274, and the lowest three branches carry 68%. Tunnelling isn't calculated again for the mean values without four-phonon scattering and with one isotope of each element, but is held at 0.28 W/(m K).", "By the fitted force constants, the lowest optical mode at Γ is 89 cm⁻¹, with 61% of its kinetic energy on O (34% on O1 and 17% on O2), 23% on F and 16% on S; and the lowest mode of the waves that double the cell, at q = (0, 0, 1/2), is 34 cm⁻¹, moving the atoms mostly along b, with 41% of its kinetic energy on O (15% on O1 and 14% on O3), 28% on Cu and 24% on S. Under 40 cm⁻¹ the fit can be off by tens of cm⁻¹, and can hide a weak instability. A mode can be low because its atoms are heavy, so these shares needn't show which atom is held most loosely.", "At 300 K its phonons are strongly damped. Heat then also shifts their frequencies, which is left out, and can change the value by a third or more. The widths and the four-phonon share may be too high, and the conductivity too low, since the crystal has stiff bonds, with phonons up to 1361 cm⁻¹, and where such bonds swing, as in a molecular ion, this method can overstate four-phonon scattering.", "A separate calculation of its harmonic spectrum, by frozen waves, found no imaginary mode at its own wavevectors.", "The remaining notes are on the crystal's structure and ground state.", "The crystal's relaxation began in space group P-3 with 11 atoms in the primitive cell, and didn't keep that symmetry."]}, "run_times": {"this_property": ["Drawing of randomly displaced supercells: 2 s on 4 vCPUs (Intel Xeon).", "r²SCAN+rVV10 single point, 74 runs (spin-polarised): from 16 s (66 atoms, 2×2×2 k-mesh) to 2.1 min (110 atoms, 2×2×2 k-mesh) on 16 vCPUs, summing to 49 min.", "PBEsol+U single point, 4 runs (22 atoms, spin-polarised): from 14 s (18 k-points, light settings) to 19 s (36 k-points) on 4 vCPUs (AMD EPYC), summing to 65 s.", "PBEsol+U search for the lowest filling of the orbitals, 2 runs (22 atoms, spin-polarised, light settings): 6 s (8 k-points) and 11 s (12 k-points) on 4 vCPUs (AMD EPYC).", "PBEsol+U relaxation, 3 runs (22 atoms, spin-polarised): from 11 s (32 k-points, 2 steps) to 38 s (36 k-points, 15 steps) on 16 vCPUs (AMD EPYC), summing to 77 s.", "PBEsol+U single point with band energies, 2 runs (22 atoms, 128 k-points, spin-polarised): 27 s (bands at 51 k-points) and 39 s (bands at 110 k-points) on 16 vCPUs (AMD EPYC).", "PBEsol+U DFPT permittivity and Born charges with their ground state (22 atoms, 48 k-points, 96-point k-mesh for the field's response in a reduced basis, spin-polarised): 3.8 min on 16 vCPUs (AMD EPYC).", "phono3py and FourPhonon, phonon Boltzmann transport with three-phonon scattering and randomly sampled four-phonon processes, after a fit of force constants to given forces (11 atoms, 847 three-phonon q-points): 10 min on 16 vCPUs (AMD EPYC).", "Together these used 17 vCPU-hours."]}}